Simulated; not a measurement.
{"formula": "HfNiZn2", "space_group": "Cmcm", "property": "orbital make-up of the electronic states", "method": {"name": "r²SCAN, with Löwdin's projections of the states", "program": "our DFT code", "known_error": "In our tests on 61 crystals, our DFT code and VASP agreed within 0.05 eV on a centre and 1 point on a share nine times in ten, but another choice of orbitals often changes a share by 10 to 60% of itself, and typically moves a centre by 0.1 eV, or by 0.3 for an early metal's d and 0.7 for a metal's p."}, "notes": ["Our DFT code projects the states on free atoms' orbitals, made orthogonal by Löwdin's method, and our own script averages over energy, so counts and shares are approximate.", "A shell's centre is the mean energy of the middle 80% of its filled states, over all its element's atoms, and its marks are the means around their 10% and 90% points. Its count includes its share of the bonds, so a formally empty shell has one too.", "In our tests against measurement (in arXiv:1505.05245 and arXiv:2007.11150), r²SCAN put the d states of Zn and Cd 1.6 to 3.2 eV too high.", "Energies are from the Fermi level, and states are counted down to −12 eV, or −17 for Hf 5d and Zn 3d. A shell may have gaps between its marks, so its centre is a mean and needn't be a level. Weight in a distant band can pull a mark far out, and the centre too.", "Densities of states are of both spins, and are converged to about 5%, except beside narrow peaks and in dips. Those at the Fermi level are averaged over about 0.1 eV, so beside a steep edge they take in its tail.", "The rest of the states lies in shells that aren't named, such as most elements' outer s, or in no orbital, as between the atoms. Most metals' empty p shells aren't projected on, so their neighbours' counts and shares take in part of that weight.", "These states are calculated without spin–orbit coupling, which would split Hf 5d."], "structure": {"cell": {"a": 3.106, "b": 19.103, "c": 4.04}, "sites": [["Hf", "4c", 0, 0.1104, 0.25], ["Ni", "4c", 0, 0.3426, 0.25], ["Zn", "4c", 0, 0.4676, 0.25], ["Zn", "4c", 0, 0.7403, 0.25]], "relaxed_in": "r²SCAN", "starting_structure": "a calculated one from the Alexandria database"}, "values": {"filled_shells": {"Hf 5d": {"electrons_per_atom": 3.4, "centre_eV": -2.44, "lower_mark_eV": -5.8, "upper_mark_eV": -0.4}, "Ni 3d": {"electrons_per_atom": 8.9, "centre_eV": -2.13, "lower_mark_eV": -3.2, "upper_mark_eV": -1.1}, "Zn 3d": {"electrons_per_atom": 9.9, "centre_eV": -7.41, "lower_mark_eV": -8.0, "upper_mark_eV": -6.9}}, "states_at_the_fermi_level_per_eV_per_atom": 0.4, "mean_states_per_eV_per_atom_in_ranges_from_the_fermi_level": {"−1.5 to 0 eV": 0.63, "−0.3 to 0 eV": 0.52, "0 to 0.3 eV": 0.39, "0 to 1.5 eV": 0.48}, "shares_at_the_fermi_level_percent": {"Hf 5d": 42, "Ni 3d": 24, "Zn 3d": 1, "the rest": 33}, "states_at_the_fermi_level_per_eV_per_atom_of_its_element": {"Hf 5d": 0.67, "Ni 3d": 0.38, "Zn 3d": 0.01}}, "ground_state": {"method": "r²SCAN", "program": "our DFT code", "energy_above_hull_meV_per_atom": 64, "magnetic_order": "none"}, "notes_on_the_results": {"notes": ["Within 1.5 eV of the Fermi level the density of states, per eV and atom and averaged over about 0.1 eV, is highest (0.91) at the lower end of that range. Within 1.5 eV of the Fermi level it is lowest (0.34) at the upper end of that range."]}, "run_times": {"this_property": ["Our DFT code, r²SCAN single point with density of states (8 atoms, 1,296 k-points, 7,056-point k-mesh for the density of states): 95 s on 16 vCPUs (Intel Xeon)."]}}